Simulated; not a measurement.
{"defect": "a vacancy of O", "passivant": "Cl", "place": "2.2 Å into the amorphous InGaZnO₄ from interface 1, amorphous InGaZnO₄ under amorphous SiO₂", "stack": "amorphous SiO₂ on amorphous InGaZnO₄", "series": ["the passivants of one O vacancy (at O130, a vacancy of O) in a stack of amorphous SiO₂ on amorphous InGaZnO₄, by the passivant", "Cl at the O vacancy of amorphous InGaZnO₄ in a stack of amorphous SiO₂ on amorphous InGaZnO₄, by its depth at interface 1, amorphous InGaZnO₄ under amorphous SiO₂"], "model": "The clean cell has 245 atoms and is 11.0 × 11.0 Å in the plane. It repeats 14 Å of amorphous InGaZnO₄ and 12 Å of amorphous SiO₂, with no vacuum. The periodic stack has 14 Å of amorphous InGaZnO₄ and 12 Å of amorphous SiO₂, with two abrupt interfaces and no hydrogen. Both glasses were melted and quenched together, with walls to keep their cations from mixing, on the learned potential NEP89, and then annealed on the learned potential PET-MAD, while a restraint kept the layers from polarising along the normal. This one was chosen from 8 that r²SCAN relaxed, by their energies, gaps, built-in fields and odd coordinations. r²SCAN aged it by keeping whichever of 644 local disturbances lowered it, and relaxed its atoms and its period at a fixed area. The disorder of so small a cell leaves a built-in field of about 0.6 V/nm in the amorphous SiO₂, in r²SCAN. It is one model of many possible local structures.", "method": "Plane-wave PAW DFT in our DFT code, with waves that fade out about a cutoff of 510 eV and end at 561, the one k-point (¼, ¼, ¼) and 0.01 eV of Gaussian smearing. The meta-GGA r²SCAN and the screened hybrid HSE06 each relaxed all the atoms, at a fixed lattice. The learned potential PET-MAD, which knows no charge, relaxed 50 starts of the bare defect and 46 with the passivant, and proposed their forms. Rough neutral single points, and then the relaxed states' orbitals, suggested which charges could be stable with the Fermi level between about -0.3 and 2.9 eV on HSE06's scale below. No charge past ±4 was tried, nor past ±2 in a cell that differs from the clean one only by an O atom or an added H. r²SCAN relaxed the likeliest forms, and any that were built by rule, with the charge +2, +1 or 0 when bare and +1 or 0 with the passivant. In each charge that the bare defect or the passivated one held, it also relaxed any new form among the lowest two that another learned potential found from those forms and 32 or more distortions. For the bare and the passivated defect that search had two rounds, whose starts and forms are counted together, repeats included. The second had more and other distortions, and handed up to twice as many forms to r²SCAN. In the end, in the model of the images, one Gaussian and its dipole were replaced, unless that gave a lower energy, by three Gaussian charges of either sign, at the defect's centre and 4 Å above and below it, which add up to its own and are fitted to the far atoms' potential. The forms were then ranked again. HSE06 relaxed the lowest of them, and further starts. Each charge's lowest state was then solved again with a free spin and a search for lower electronic states. A charge counts only if it stays at the defect, and its periodic images are removed by this study's own solution of Komsa and Pasquarello's model for layered dielectrics. The single points are only of the charges that HSE06 holds. So small a cell can't show a shallow level. A layer's band edges are calculated apart, in the same functional on a k-mesh, and lined up by the potential at its inner atoms. They are the bulk material's, and lack a thin layer's confinement, though a monolayer's are those of the lone sheet. A crystal's have r²SCAN's shift from spin–orbit coupling, which nothing else has, and a glass's lie in the tails of its bands. No energy has vibrations or temperature.", "known_errors": "Against 10 measured activation energies of H₂'s reaction with dangling bonds and of the H's loss, with zero-point terms, HSE06 was 0.35 eV off on average (16% of their size). That missed our marks, but beat predicting no change between like cases. The others' mean misses were: HISS 0.36 eV (17%), r²SCAN 0.39 eV (18%). At the Si and Ge of a channel, its barriers counted from H₂ in the gas were on average 0.33 eV too low (21%), and its energies to free an H atom 0.48 eV too high (18%). Some of the measured barriers count from H₂ dissolved in the oxide, which could move that first error by 0.1 eV (6%) either way. Those are all in Si, SiGe, SiC or SiO₂, and no other material's, passivant's or step's energy was checked. r²SCAN's anharmonic X–H stretches were on average 2.6% from 12 measured ones, some of them on free surfaces. That failed our check, as it did no better between like cases than predicting no change. Against 10 measured levels of dangling bonds at Si and SiC under SiO₂, HSE06 was 0.58 eV off on average (28% of the gap). That failed our check, as it did no better between like cases than predicting no change. On Si its +1/0 levels were on average 0.31 eV too low (28%), and its 0/−1 levels 0.13 eV too high (12%). On SiC those of a C adatom over a second-layer C, which may not be the measured centre, were 2.01 eV too high (62%). Against 46 measured levels of main-group defects in bulk crystals, placed in the middle of such stacks' channels, HSE06 gave a value for 43, and was 0.13 eV off on average (7% of the gap). That missed our marks, but beat predicting no change between like cases. Against 24 measured levels of transition metals placed likewise, HSE06 was 0.18 eV off on average (13% of the gap). That passed our check. Against 9 measured levels in insulators, which are less surely assigned, HSE06 gave a value for 7, and was 0.54 eV off on average (8% of the insulator's calculated gap), mostly too low. That missed our marks, but beat predicting no change between like cases. Against 36 measured valence offsets at insulators, HSE06 was 0.73 eV off on average (36% of their size), mostly too low. That missed our marks, but beat predicting no change between like cases. HSE06's isotropic hyperfine couplings were a median of 22% from 9 measured ones. That missed our marks, but beat predicting no change between like cases. This stack's HSE06 barrier for holes from amorphous InGaZnO₄ into amorphous SiO₂, as a mean over its interfaces, is 0.81 eV (51%) under one laboratory's measurement. A 4×4 k-mesh moved r²SCAN's formation energies of seven defects by up to 0.03 eV (about 1%) in a stack on Si that is 12 Å wide, and a Si vacancy's by 0.18 eV (about 5%) in one of 11 Å. The search for forms had one round unless the method says two, and it can miss a lower one, above all in a glass. After one round, a harder search put some charge over 0.1 eV lower in r²SCAN in 18 of 70 random defects, by 0.55 eV on average (19% of those formation energies) and up to 1.3. After two, a third round did so in 8 of 50 others, by 0.47 eV on average (23% of those formation energies) and up to 1.0. A state with fewer than two unpaired electrons had our DFT code's light search for lower electronic states, and its standard one lowered none of 180 such states. In 139 defects, VASP's r²SCAN levels on the same structures differed by 0.02 eV on average (0.8% of the first layer's HSE06 gap). In 73 cases drawn at random, a wider search from another seed found a passivated form over 0.1 eV lower in r²SCAN for 21, by up to 3.44 eV (74% of its binding energy). In 69 cases, VASP's r²SCAN binding energy on the same structures differed by 0.03 eV on average (0.5%).", "notes": ["Bare: No vacancy was annealed. An ionic glass can close up around an ionised one, so charge +2 may reach lower forms, which would raise its levels. In two bulk cells of amorphous IGZO, anneals gained 0.5 to 0.9 eV, though much of that may have been the glass's own ageing.", "Bare: A level within about 1 eV of an edge of amorphous InGaZnO₄ may be that of a carrier which the glass traps by itself, beside the defect.", "Bare: At a level outside the gap of amorphous InGaZnO₄, one of the two charges would in time give its carrier to those bands. It stays at the defect here, since this thin cell's gap is wider or its own atoms hold it.", "With the passivant: Other charges were tried only in r²SCAN, which gave none that HSE06 took up. This cell can't show a shallow level."], "conventions": "Edges, levels and orbitals count from each functional's own valence edge of amorphous InGaZnO₄, where that layer comes nearest to the bare defect. A built-in field makes that edge vary with depth, which moves any energy that changes the charge. A binding energy is what it takes to remove the passivant, and a reaction energy is negative where passivation gives energy off. An energy at an edge or at mid-gap has the Fermi level there in amorphous InGaZnO₄, and each defect in its lowest held charge. Atoms keep their numbers in the clean stack, added ones follow those, and z runs across the layers. Each near atom is at its periodic image nearest the defect, so a bond may cross the cell's edge. An IAO charge is an atom's charge in our DFT code's intrinsic atomic orbitals.", "band_edges_eV": {"HSE06": {"amorphous InGaZnO₄": {"valence": 0.0, "conduction": 2.62}, "amorphous SiO₂": {"valence": -0.37, "conduction": 7.1}}, "HISS": {"amorphous InGaZnO₄": {"valence": 0.0, "conduction": 3.55}, "amorphous SiO₂": {"valence": -0.5, "conduction": 8.04}}, "TASK": {"amorphous InGaZnO₄": {"valence": 0.0, "conduction": 2.47}, "amorphous SiO₂": {"valence": -0.57, "conduction": 7.93}}, "r²SCAN": {"amorphous InGaZnO₄": {"valence": 0.0, "conduction": 1.51}, "amorphous SiO₂": {"valence": -0.38, "conduction": 5.98}}}, "binding_energy_eV": {"against a free Cl atom": {"with both in charge +1": {"HSE06": 4.35, "HISS": 4.58, "r²SCAN": 4.51}, "at the valence edge": {"HSE06": 1.32, "HISS": 0.85, "r²SCAN": 2.6}, "at mid-gap": {"HSE06": 2.63, "HISS": 2.63, "r²SCAN": 3.35}, "at the conduction edge": {"HSE06": 3.56, "HISS": 3.34, "r²SCAN": 3.96}}}, "reaction_energy_at_mid-gap_eV": {"exchanging atoms with Cl₂ molecules": {"HSE06": -1.33, "HISS": -1.42, "r²SCAN": -2.06}, "from HCl, giving off 1/2 H₂": {"HSE06": -0.35, "HISS": -0.4, "r²SCAN": -1.09}}, "effect on the gap of amorphous InGaZnO₄": {"bare, it has a deep level in the gap; with the passivant, it has the charge +1 across the gap, as a fixed charge or an ionised donor": ["HSE06", "HISS", "r²SCAN"]}, "lowest_held_charges_as_the_Fermi_level_rises_through_that_gap": {"bare": {"HSE06": ["+2", "0"], "HISS": ["+2", "0"], "TASK": ["+2", "0"], "r²SCAN": ["+2", "0"]}, "passivated": {"HSE06": ["+1"], "HISS": ["+1"], "r²SCAN": ["+1"]}}, "charge_transition_levels_eV": {"bare": {"+2/+1, which are never the lowest together in HSE06": {"HSE06": 3.03, "HISS": 3.73, "TASK": 2.04, "r²SCAN": 1.91}, "+2/0": {"HSE06": 2.43, "HISS": 3.02, "TASK": 1.57, "r²SCAN": 1.44}, "+1/0, which are never the lowest together in HSE06": {"HSE06": 1.83, "HISS": 2.31, "TASK": 1.1, "r²SCAN": 0.96}}, "passivated": "No deep level was found."}, "agreement_of_the_functionals": {"spread_of_the_binding_energy_at_mid-gap": "0.72 eV, or 27% of HSE06's binding energy", "all_give_the_reaction_with_the_elements_one_sign": true, "all_give_one_effect_on_the_gap": true}, "bare_at_mid-gap_in_HSE06": [{"charge": "+2", "net_spin_moment_mu_B": 0, "atoms": [{"atom": "Ga14", "bonds_angstrom": {"O61": 1.782, "O123": 1.813, "O72": 1.862, "O203": 1.898}, "bond_angles_degrees": [99.3, 101.5, 104.3, 111.2, 115.6, 120.9], "iao_charge": 1.07, "iao_charge_in_the_clean_stack": 1.07}, {"atom": "Zn56", "bonds_angstrom": {"O63": 1.903, "O67": 1.95, "O194": 1.988, "O105": 2.111}, "bond_angles_degrees": [74.8, 80.0, 101.4, 101.7, 153.6, 168.1], "iao_charge": 1.54, "iao_charge_in_the_clean_stack": 1.55}, {"atom": "In36", "bonds_angstrom": {"O209": 2.076, "O66": 2.076, "O243": 2.111, "O63": 2.123, "O85": 2.177}, "iao_charge": 1.26, "iao_charge_in_the_clean_stack": 1.23}, {"atom": "Ga5", "bonds_angstrom": {"O221": 1.842, "O224": 1.861, "O69": 1.887, "O72": 1.909}, "bond_angles_degrees": [92.5, 101.6, 108.8, 109.4, 111.4, 127.2], "iao_charge": 1.08, "iao_charge_in_the_clean_stack": 1.07}, {"atom": "O203", "bonds_angstrom": {"Ga14": 1.898, "Ga9": 1.903, "Zn49": 1.949}, "bond_angles_degrees": [105.9, 114.2, 139.5], "iao_charge": -0.92, "iao_charge_in_the_clean_stack": -0.91}, {"atom": "In25", "bonds_angstrom": {"O188": 2.057, "O83": 2.061, "O202": 2.08, "O123": 2.133, "O184": 2.144}, "iao_charge": 1.19, "iao_charge_in_the_clean_stack": 1.19}], "distances_across_the_defect_angstrom": {"Zn56–In36": 3.42, "Ga14–Zn56": 4.39, "Ga14–In36": 4.82}, "new_bonds_angstrom": {"Ga14–O203": 1.9, "Zn52–O179": 2.27}, "broken_bonds_angstrom": {"Ga5–O203": 2.65, "In25–O203": 2.73}, "largest_move_of_a_host_atom_angstrom": {"within 5 Å": 1.14, "beyond": 0.48}, "included_correction_for_periodic_images_eV": 0.4}], "passivated_in_HSE06": [{"charge": "+1", "net_spin_moment_mu_B": 0, "atoms": [{"atom": "Cl246", "bonds_angstrom": {"Zn56": 2.426, "In37": 2.716, "In36": 2.748}, "bond_angles_degrees": [77.0, 80.7, 113.1], "iao_charge": -0.3}, {"atom": "Ga5", "bonds_angstrom": {"O221": 1.85, "O224": 1.86, "O72": 1.864, "O69": 1.92}, "bond_angles_degrees": [91.0, 103.4, 104.4, 108.2, 113.9, 129.3], "iao_charge": 1.08, "iao_charge_in_the_clean_stack": 1.07}, {"atom": "O203", "bonds_angstrom": {"Ga9": 1.885, "Ga14": 1.969, "Zn49": 2.006}, "bond_angles_degrees": [98.4, 114.8, 146.6], "iao_charge": -0.92, "iao_charge_in_the_clean_stack": -0.91}], "new_bonds_angstrom": {"Ga14–O203": 1.97, "In36–Cl246": 2.75, "In37–Cl246": 2.72, "Zn49–O61": 2.27, "Zn52–O179": 2.3, "Zn56–Cl246": 2.43}, "broken_bonds_angstrom": {"Ga5–O203": 2.49}, "largest_move_of_a_host_atom_angstrom": {"within 5 Å": 1.06, "beyond": 0.45}, "included_correction_for_periodic_images_eV": 0.09, "near_atoms_angstrom": {"Cl246": [0.0, 0.0, 0.0], "Zn56": [-0.37, 0.68, 2.3], "Ga14": [-1.45, -2.22, -0.47], "In37": [-0.61, 2.61, -0.41], "In36": [2.47, -0.36, 1.16], "O72": [0.01, -2.41, -1.6], "O63": [1.52, 1.13, 2.35], "O67": [-1.28, 2.27, 1.55], "O243": [1.33, -1.7, 2.33], "O61": [-2.86, -1.22, -1.01], "O123": [-1.31, -2.78, 1.24], "O214": [0.32, 0.94, -3.16], "O128": [-2.06, 1.97, -1.74], "O85": [2.58, -2.25, 0.01], "O70": [1.39, 3.19, -0.46], "Ga19": [1.87, -2.49, -1.68], "O209": [3.5, 0.84, -0.2], "Ga5": [-0.77, -3.14, -3.13], "O203": [-2.32, -3.79, -1.29], "O69": [0.61, -2.38, -4.23], "O224": [-2.32, -2.27, -3.66], "Zn49": [-4.14, -2.99, -1.58], "O221": [-0.44, -4.95, -2.95], "Ga9": [-2.11, 5.45, -1.94]}}], "charges_tried_and_not_held_with_the_passivant": {"r²SCAN": {"0": "an electron lay in the stack's own empty states, wholly or in part"}}, "run_times": ["r²SCAN relaxation in our DFT code, 31 runs (244 to 245 atoms): 102 to 804 s each on 16 vCPUs (AMD EPYC, Intel Xeon).", "search of the defect's forms with the learned potential PET-MAD, 4 runs (244 to 245 atoms): 195 to 398 s each on 16 vCPUs (AMD EPYC, Intel Xeon).", "r²SCAN single point with a search for lower states in our DFT code, 5 runs (244 to 245 atoms): 126 to 544 s each on 16 vCPUs (AMD EPYC, Intel Xeon).", "r²SCAN rough single points on the proposed forms in our DFT code, 6 runs (244 to 245 atoms): 88 to 201 s each on 16 vCPUs (AMD EPYC, AMD EPYC 9755, Intel Xeon Platinum 8488C).", "relaxations with a learned potential, and not DFT, 8 runs (244 to 245 atoms): 3 to 17 s each on one shared H100.", "HSE06 relaxation in our DFT code, 4 runs (244 to 245 atoms): 17 to 39 s each on one H200.", "HSE06 single point with a search for lower states in our DFT code, 2 runs (244 to 245 atoms): 38 to 39 s each on one H200.", "HSE06 relaxation in our DFT code (244 atoms): 22 s on one H100.", "HSE06 single point with a search for lower states in our DFT code, 2 runs (244 atoms): 36 to 61 s each on one H100.", "HSE06 relaxation in our DFT code (245 atoms): 1,567 s on 16 vCPUs (Intel Xeon).", "HSE06 single point with a search for lower states in our DFT code (245 atoms): 1,155 s on 32 vCPUs (AMD EPYC).", "HISS single point with a search for lower states in our DFT code, 4 runs (244 to 245 atoms): 51 to 65 s each on one H200.", "TASK single point with a search for lower states in our DFT code, 4 runs (244 to 245 atoms): 119 to 222 s each on 16 vCPUs (AMD EPYC, Intel Xeon).", "HISS single point with a search for lower states in our DFT code (245 atoms): 1,449 s on 32 vCPUs (AMD EPYC 9755)."]}